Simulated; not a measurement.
{"formula": "RbWAsO6", "space_group": "P312", "property": "refractive index and optical absorption", "method": {"name": "r²SCAN by independent particles, moved to HSE06's gap, without excitons, local fields, phonons or spin–orbit coupling", "program": "dft", "known_error": "In our tests on 54 crystals with direct gaps over 1.2 eV, it missed the refractive index measured below the gap by 3% on average, while Abbe numbers were about a quarter too high, and absorption near the edge was often only half the measured."}, "notes": ["If p, d or f levels of W form a band edge, spin–orbit coupling mixes them, which can brighten a weak or forbidden transition, though not one that parity forbids, and can shrink the spread between polarisations.", "The onsets share the error of HSE06's gap. In our tests on 25 oxides of early transition metals to which it gave 2 to 4 eV, HSE06 missed the measured gap, mostly an edge of absorption, by 0.4 eV on average, and was usually too wide.", "The remaining notes are on the crystal's structure and ground state.", "The gap in r²SCAN is typically 20 to 30% too narrow, by our tests."], "values": {"refractive_index_at_long_wavelengths": 1.9, "electronic_permittivity": 3.6, "refractive_index_at_589_nm": 1.95, "refractive_index_at_589_nm_by_polarisation": {"across c": 2.01, "along c": 1.84}, "birefringence_at_long_wavelengths": 0.148, "birefringence_at_589_nm": 0.17, "abbe_number": 23, "onset_of_direct_absorption_at_1_per_μm_eV": 4.03, "onset_above_band_gap_eV": 0.64, "onset_of_direct_absorption_at_10_per_μm_eV": 4.59, "direct_absorption_at_589_nm_per_μm": 0, "efficiency_of_an_ideal_solar_cell_0.5_μm_thick_by_direct_absorption_percent": 0.2}, "structure": {"cell": {"a": 5.064, "c": 6.316}, "sites": [["Rb", "1a", 0, 0, 0], ["W", "1d", "1/3", "2/3", 0.5], ["As", "1f", "2/3", "1/3", 0.5], ["O", "6l", 0.3986, 0.0117, 0.3329]], "relaxed_in": "r²SCAN", "starting_structure": "a calculated one from the Alexandria database"}, "ground_state": {"method": "r²SCAN", "program": "dft", "energy_above_hull_meV_per_atom": 85, "magnetic_order": "none"}, "notes_on_the_results": {"notes": ["Every transition is moved up by 1.04 eV, which makes the least direct gap 3.39 eV, as in HSE06. That is also its band gap.", "The transition across r²SCAN's least direct gap, at Γ, is weak: its Kane energy 2|p|²/m is 0.02 eV, as a mean over polarisations (0.00 across c and 0.06 along c). The first transition at that point whose mean Kane energy is 1 eV or more lies 1.45 eV higher.", "Direct absorption that is under 1 per μm, but can still matter in a thick piece, begins at the least direct gap of 3.39 eV.", "Some polarisation reaches 1 per μm at 3.99 eV, and at 4.26 eV all of them do, a spread of 0.26 eV. By axis, it is first reached at 3.99 eV across c and 4.26 eV along c.", "Up to 10 eV, the mean ε₂, smoothed by 0.1 eV, has peaks of 5.2 at 6.1 eV, 2.1 at 7.9 eV and 3.1 at 9.4 eV."]}, "run_times": {"this_property": ["HSE06 single point with band energies (9 atoms, 81 k-points, bands at 4 k-points): 10 s on 16 vCPUs (AMD EPYC).", "r²SCAN single point with independent-particle optics (9 atoms, 150 k-points, 75-point k-mesh for the optics, 72 bands, k·p interpolation between the k-points): 42 s on 4 vCPUs (Intel Xeon).", "r²SCAN single point with independent-particle optics (9 atoms, 150 k-points, 1 k-point for the optics, 19 empty bands): 16 s on 4 vCPUs (Intel Xeon).", "Together these used 6.5 vCPU-minutes."]}}